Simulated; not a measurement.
{"formula": "Na3VO2(HIO6)·5H2O", "space_group": "P-1", "property": "refractive index and optical absorption", "method": {"name": "r²SCAN+rVV10 by independent particles, moved to HSE06's gap, without excitons, local fields, phonons or spin–orbit coupling", "program": "dft", "known_error": "In our tests on 54 crystals with direct gaps over 1.2 eV, it missed the refractive index measured below the gap by 3% on average, while Abbe numbers were about a quarter too high, and absorption near the edge was often only half the measured."}, "notes": ["Local fields would lower the index and the absorption most for light polarised perpendicular to its layers. In our tests on four layered semiconductors, that index less the one within the layers was 0.2 to 0.6 too high, so a large birefringence may be half the real one, and a small one many times too small or of the wrong sign. If p, d or f levels of I form a band edge, spin–orbit coupling mixes them, which can brighten a weak or forbidden transition, though not one that parity forbids, and can shrink the spread between polarisations.", "The onsets share the error of HSE06's gap. In our tests on 35 oxides of early transition metals to which it gave over 4 eV, HSE06's gap was always wider than the measured one, mostly an edge of absorption, by 1.0 eV on average.", "Coordinates of k are in the reciprocal axes of the conventional cell.", "The remaining notes are on the crystal's structure and ground state.", "In a chromate or an alkali metal's vanadate, the gap in r²SCAN+rVV10 can be too wide, as four were by 15 to 23% in our tests."], "structure": {"cell": {"a": 6.049, "b": 8.719, "c": 11.277, "alpha": 70.55, "beta": 84.98, "gamma": 82.33}, "sites": [["Na", "2i", 0.0854, 0.2336, 0.423], ["Na", "2i", 0.093, 0.4724, 0.8522], ["Na", "2i", 0.1829, 0.0799, 0.1546], ["V", "2i", 0.4432, 0.8135, 0.4657], ["H", "2i", 0.0714, 0.8188, 0.065], ["H", "2i", 0.0886, 0.4319, 0.6133], ["H", "2i", 0.1598, 0.5775, 0.3621], ["H", "2i", 0.1691, 0.1299, 0.9006], ["H", "2i", 0.1971, 0.1453, 0.6993], ["H", "2i", 0.3164, 0.5997, 0.9871], ["H", "2i", 0.3532, 0.4163, 0.0754], ["H", "2i", 0.3978, 0.8483, 0.0059], ["H", "2i", 0.4084, 0.7541, 0.1493], ["H", "2i", 0.4122, 0.377, 0.6792], ["H", "2i", 0.4916, 0.5217, 0.7118], ["I", "2i", 0.3461, 0.8674, 0.72], ["O", "2i", 0.0397, 0.5273, 0.3427], ["O", "2i", 0.0833, 0.1917, 0.9498], ["O", "2i", 0.1036, 0.7553, 0.7567], ["O", "2i", 0.1656, 0.0427, 0.7679], ["O", "2i", 0.2402, 0.504, 0.0331], ["O", "2i", 0.2411, 0.7137, 0.4576], ["O", "2i", 0.2752, 0.9763, 0.5496], ["O", "2i", 0.3387, 0.8547, 0.0879], ["O", "2i", 0.3194, 0.2846, 0.5771], ["O", "2i", 0.4129, -0.0056, 0.3198], ["O", "2i", 0.467, 0.7721, 0.8742], ["O", "2i", 0.4448, 0.4114, 0.7497], ["O", "2i", 0.4738, 0.274, 0.3559]], "relaxed_in": "r²SCAN+rVV10", "starting_structure": "a calculated one from the Materials Project"}, "values": {"refractive_index_at_long_wavelengths": 1.69, "electronic_permittivity": 2.84, "refractive_index_at_589_nm": 1.71, "refractive_index_at_589_nm_by_polarisation": {"at 35° from c": 1.69, "at 9° from b": 1.7, "at 27° from a": 1.75}, "birefringence_at_long_wavelengths": 0.062, "birefringence_at_589_nm": 0.067, "abbe_number": 33, "onset_of_direct_absorption_at_1_per_μm_eV": 4.78, "onset_above_band_gap_eV": 0.21, "onset_of_direct_absorption_at_10_per_μm_eV": 4.84, "direct_absorption_at_589_nm_per_μm": 0, "efficiency_of_an_ideal_solar_cell_0.5_μm_thick_by_direct_absorption_percent": 0.0}, "ground_state": {"method": "r²SCAN+rVV10", "program": "dft", "energy_above_hull_meV_per_atom": 0, "magnetic_order": "none"}, "notes_on_the_results": {"notes": ["Every transition is moved up by 1.25 eV, which makes the least direct gap 4.57 eV, as in HSE06. That is also its band gap.", "The transition across r²SCAN+rVV10's least direct gap, at a point near k = (0.04, 0.22, 0.02), is forbidden or nearly so: its Kane energy 2|p|²/m is under 0.01 eV. No transition at that point up to 3.0 eV higher has a mean Kane energy of 1 eV.", "Some polarisation reaches 1 per μm at 4.77 eV, and at 5.03 eV all of them do, a spread of 0.26 eV. The first polarisation lies at 32° from b and the last at 45° from c, 85° apart.", "Up to 12 eV, the mean ε₂, smoothed by 0.1 eV, has 6 peaks, of which the lowest in energy and the most prominent are 1.7 at 5.6 eV, 2.2 at 6.2 eV, 2.0 at 7.4 eV and 2.3 at 9.5 eV."]}, "run_times": {"this_property": ["HSE06 single point with band energies (58 atoms, 12 k-points, bands at 7 k-points): 46 s on 16 vCPUs (AMD EPYC).", "r²SCAN+rVV10 single point with independent-particle optics (58 atoms, 36 k-points, 18-point k-mesh for the optics, 293 bands, k·p interpolation between the k-points): 82 s on 16 vCPUs (AMD EPYC).", "r²SCAN+rVV10 single point with independent-particle optics (58 atoms, 36 k-points, 1 k-point for the optics, 91 empty bands): 45 s on 16 vCPUs (AMD EPYC).", "Together these used 46 vCPU-minutes."]}}